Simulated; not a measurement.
{"formula": "Cs2TiS3", "space_group": "Cmcm", "property": "effective masses", "method": {"name": "r²SCAN+rVV10 without spin–orbit coupling or phonons, as the bare bands' conductivity masses, averaged over each edge's carriers at 300 K", "program": "The DFT code and BoltzTraP2 26.3.1", "known_error": "In our tests against HSE06 with spin–orbit coupling, r²SCAN's mean masses were 8% off for the electrons of 12 semiconductors and 13% off for the holes of nine, which were mostly too light."}, "notes": ["A carrier's mass is the harmonic mean over directions.", "The distance to the next band is the least at one k-point, among the states within 0.1 eV of the edge.", "Values are capped at 50 mₑ. A heavier mass is only rough, and the interpolation's noise can make it far too light.", "Coordinates of k are in the reciprocal axes of the conventional cell.", "The remaining notes are on the crystal's structure and ground state.", "The gap in r²SCAN+rVV10 is typically 20 to 30% too narrow, by our tests."], "values": {"electron_mass_mₑ": 1.1, "electron_masses_by_direction_mₑ": {"along c": 0.39, "along a": 15, "along b": 17}, "electron_density_of_states_mass_mₑ": 2.8, "effective_density_of_conduction_states_at_300_K_per_cm3": 1.2e+20, "conduction_bottom_at": "zone-boundary point k = (1, 0, 0)", "distance_to_the_next_conduction_band_eV": 0.71, "hole_mass_mₑ": 0.88, "hole_masses_by_direction_mₑ": {"along c": 0.31, "along b": 8.2, "along a": "over 50"}, "hole_density_of_states_mass_mₑ": 3.6, "effective_density_of_valence_states_at_300_K_per_cm3": 1.7e+20, "valence_top_at": "zone-boundary point k = (1, 0, 0)", "distance_to_the_next_valence_band_eV": 0.0}, "structure": {"cell": {"a": 12.48, "b": 9.035, "c": 6.523}, "sites": [["Cs", "8g", 0.1552, 0.161, 0.25], ["Ti", "4c", 0, 0.5786, 0.25], ["S", "4c", 0, 0.8253, 0.25], ["S", "8e", 0.3712, 0, 0]], "relaxed_in": "r²SCAN+rVV10", "starting_structure": "a calculated one from the Open Quantum Materials Database"}, "ground_state": {"method": "r²SCAN+rVV10", "program": "dft", "energy_above_hull_meV_per_atom": 0, "magnetic_order": "none"}, "notes_on_the_results": {"notes": ["Holes, whose edge lies at the zone-boundary point k = (1, 0, 0): 0.31 mₑ along c, 8.15 along b and 60 along a, with a harmonic mean of 0.88. Their density-of-states mass, with all bands and valleys, is 3.57 mₑ. At the edge's own wavevector, the next band lies 0.08 eV lower. Among the states within 0.1 eV of the edge, that vertical distance falls to zero.", "The remaining notes are on the crystal's structure and ground state.", "The crystal's relaxation began in space group C2/c with 12 atoms in the primitive cell, and ended within 0.03 Å of the higher symmetry of space group Cmcm."]}, "run_times": {"this_property": ["r²SCAN+rVV10 single point with band energies, 6 runs (12 atoms, 30 k-points): from 10 s (bands at 48 k-points) to 19 s (bands at 320 k-points) on 16 vCPUs (Intel Xeon), summing to 83 s.", "BoltzTraP2, band interpolation and Boltzmann transport (12 atoms, 4 bands, 708 irreducible k-points): 20 s on 4 vCPUs (AMD EPYC).", "Together these used 23 vCPU-minutes."]}}